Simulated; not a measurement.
{"formula": "Mg4Ga2Sn3", "space_group": "P-1", "property": "Bader charges", "method": {"name": "r²SCAN, with Bader's analysis of the density", "program": "our DFT code", "known_error": "In our tests on over 100 crystals, our DFT code's and VASP's mean charges of an element differed by 0.01 e in the median, and by about 0.3 e at most, in perchlorates, where our DFT code's match a calculation with all the electrons."}, "notes": ["Sites are numbered by element in the order of the structure's list, and are given only where an element's atoms differ by 0.05 e or more.", "A Bader charge is not an oxidation state: in a salt it's usually smaller, and in an alloy it also counts how the atoms share the space.", "Our own script averages the atoms' charges, and gives any maximum of the density on a bond between two like atoms of a non-metal or metalloid to those atoms.", "Electrons between the atoms, as in an electride, count as an atom's unless the density has a maximum there.", "The values leave out spin–orbit coupling.", "The remaining notes are on the crystal's structure and ground state.", "The crystal's structure is within 0.1 Å of space group C2/m.", "r²SCAN puts grey tin, the reference for Sn, about 0.1 eV per atom too far below white tin, the metal (against the real difference in Mehl et al., arXiv:2010.07168). So a metal's formation energy can be about 0.1 eV too high for each Sn atom, as our fit to measured intermetallics also finds, with a wide scatter. That changes its energy above the hull only where elemental Sn is a competing phase."], "caution": "The crystal's structure or ground state is in some doubt; see the notes after the results.", "values": {"mean_charges_e": {"Mg": 1.51, "Ga": -1.05, "Sn": -1.32}, "charges_of_unlike_sites_e": {"Sn1": -1.57, "Sn2": -1.19}, "mean_basin_volumes_Å3": {"Mg": 7.4, "Ga": 29.6, "Sn": 38.5}}, "structure": {"cell": {"a": 5.274, "b": 5.288, "c": 9.804, "alpha": 89.6, "beta": 89.75, "gamma": 48.25}, "sites": [["Mg", "2i", 0.0806, 0.0827, 0.6834], ["Mg", "2i", 0.3056, 0.3055, 0.1045], ["Ga", "2i", 0.3919, 0.3921, 0.8055], ["Sn", "1a", 0, 0, 0], ["Sn", "2i", 0.2068, 0.2083, 0.3966]], "relaxed_in": "r²SCAN", "starting_structure": "a calculated one from the Alexandria database"}, "ground_state": {"method": "r²SCAN", "program": "our DFT code", "energy_above_hull_meV_per_atom": 116, "magnetic_order": "none"}, "notes_on_the_results": {"notes": ["The remaining notes are on the crystal's structure and ground state.", "The crystal's relaxation moved far from the starting structure."]}, "run_times": {"this_property": ["Our DFT code, r²SCAN single point with Bader charges (9 atoms, 480 k-points): 22 s on 16 vCPUs (AMD EPYC)."]}}